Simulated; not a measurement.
{"formula": "MgNiIn3", "space_group": "P2_1/m", "property": "plasma frequency and Fermi velocity", "method": {"name": "r²SCAN", "program": "The DFT code and BoltzTraP2 26.3.1", "known_error": "In our tests on 28 metals, its plasma frequencies missed the measured ones by 13% in the median and were mostly too high, most of all in the magnets Fe and FeSn, at 1.7 and 2.6 times the measured."}, "notes": ["BoltzTraP2 interpolated the bands from 732 irreducible k-points. The sums over the Fermi surface are at 300 K, without spin–orbit coupling. The plasma frequency is Drude's, unscreened. All electrons are taken to have one mean free path λ, which isn't calculated. Correlations that make electrons heavier are left out."], "structure": {"cell": {"a": 6.522, "b": 4.182, "c": 7.869, "beta": 104}, "sites": [["Mg", "2e", 0.2253, 0.25, 0.1799], ["Ni", "2e", 0.4785, 0.25, 0.7525], ["In", "2e", 0.0678, 0.25, 0.6811], ["In", "2e", 0.6446, 0.25, 0.4669], ["In", "2e", 0.6846, 0.25, 0.0791]], "relaxed_in": "r²SCAN", "starting_structure": "a calculated one from the Alexandria database"}, "values": {"plasma_frequency_eV": 4.98, "rms_fermi_velocity_1e5_m_per_s": 7.63, "resistivity_times_mean_free_path_1e-16_ohm_m2": 16.1, "lowest_plasma_frequency_eV": 4.19, "highest_plasma_frequency_eV": 5.86, "resistivity_times_mean_free_path_along_best_axis_1e-16_ohm_m2": 11.6, "resistivity_times_mean_free_path_along_worst_axis_1e-16_ohm_m2": 20.7}, "ground_state": {"method": "r²SCAN", "program": "dft", "energy_above_hull_meV_per_atom": 69, "magnetic_order": "none"}, "notes_on_the_results": {"notes": ["The plasma frequency is 5.86 eV along b, 4.76 at 2° from the normal to the ab plane and 4.19 at 2° from a, with a root mean square of 4.98. On their own k-mesh, these sums have 0.34 states per eV and atom at the Fermi level.", "The resistivity times λ is 11.6 × 10⁻¹⁶ Ω m² along b, 19.1 at 3° from the normal to the ab plane and 20.7 at 3° from a, with a harmonic mean of 16.1."]}, "run_times": {"this_property": ["r²SCAN single point with band energies, 5 runs (10 atoms, 210 k-points): from 12 s (bands at 99 k-points) to 20 s (bands at 732 k-points) on 16 vCPUs (AMD EPYC), summing to 76 s.", "BoltzTraP2, band interpolation and Boltzmann transport, 3 runs (10 atoms, 7 bands): from 8 s (99 irreducible k-points) to 10 s (732 irreducible k-points) on 4 vCPUs (AMD EPYC), summing to 27 s.", "Together these used 22 vCPU-minutes."]}}